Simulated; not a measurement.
{"material": "amorphous SiO₂/largely crystalline HfO₂ with an oxide layer of V, at 3.6×10¹⁴ cations/cm²", "family": "thinner and thicker dipole layers between amorphous silica and largely crystalline hafnia", "design": {"dopant": "V", "codopant": null, "share": 50, "cations": 4}, "added_cations_1e14_per_cm2": {"V": 3.63}, "method": "Learned potentials made this structure. NEP89 quenched the two films, and PET-MAD relaxed them, and then, with every mass set to 25 u, melted the middle of the stack at 5000 K, held it at 3200 K for 4.5 ps, cooled it to 1400 K in 9 ps and then to 100 K, and relaxed it. r²SCAN at 500 eV (PAW, Γ point, dipole correction) then relaxed it for up to 12 steps, towards 0.12 eV/Å. Atoms tagged 0 stayed where the potentials put them, and those tagged 2 moved as one body. The undoped stacks' and crystalline oxides' values were calculated beforehand in the DFT code, with the same PAW files. A threshold shift is the vacuum step of a blank, which is the same stack with a layer of HfO₂, less this stack's. The blank's layer has as many cations as this one. What HSE06 adds to the blank is taken from a blank with eight. No cell was tested for whether bonds still join the silica to the hafnia.", "check_against_measurements": "At this dose the method failed its check. With La, Al and Y, mean shifts from the blank were 0.165 V off, where predicting no shift gives 0.166, though the three came out in the measured order. From the stack with no layer, which wasn't the check's zero, they were 0.05 V off. The measured values were interpolated or scaled from other doses, and the other elements and quantities are unchecked at this one. No measured shift was compared for V.", "limits": "There is no silicon channel, gate metal or fixed charge, and the layer was put at the interface by hand. The potentials have no explicit long-range electrostatics. PET-MAD's energies favour large dipoles more than r²SCAN's do, so it probably exaggerates differences between layers. The slab's free faces can set its gap. The melt's height is fixed by an assumed volume for each oxide, which the added thickness mostly repeats.", "note": "This is one small glass. Its step scatters from glass to glass by 0.6 to 1.2 V, depending on the layer, so only the mean of many is a prediction. A state's shares are as the DFT code divides it among the atoms, and another division would give other shares.", "zero_of_the_shifts": "The blank only adds HfO₂ to HfO₂, which should shift nothing, yet its vacuum step lies 0.21 ± 0.05 V from that of the stack with no layer, for an unknown cause. So the zero of these shifts is unsure by about that much, and those from the blank were mostly more negative than the measured ones. This layer's mean shift is negative from the blank and positive from the stack with no layer, so the calculation doesn't show which way it moves a threshold.", "threshold_shift_of_all_cells_V": {"mean": -0.183, "standard_error": 0.064, "cells": 127, "mean_from_the_stack_with_no_layer": 0.032}, "r2SCAN": {"vacuum_step_hafnia_less_silica_eV": -0.993, "slab_gap_eV": 2.054, "highest_filled_state_shares": {"O": 0.96, "Si": 0.0, "Hf": 0.04, "V": 0.01}, "lowest_empty_state_shares": {"O": 0.25, "Si": 0.01, "Hf": 0.03, "V": 0.72}, "threshold_shift_V": -0.362, "largest_force_left_eV_per_angstrom": 0.109, "dopants": {"V": {"effective_coordination_number": 4.0, "oxygen_bond_angstrom": 1.721, "share_of_its_oxygens_on_Si": 0.35, "share_of_its_oxygens_on_Hf": 0.65}}, "Si_O_Si_bridges": 39, "oxygens_on_one_Si": 18, "O_O_bonds": 0}, "structure_from_the_learned_potentials": {"cell_angstrom": [10.5, 10.5, 29.0], "elements": "O O O O O O Si Si O Si Si O Si Si O O O Si O O O O O Si O Si O O O O O O Si O O Si Si Si O Si O O O O Si O O O Si O O Si Si Si O Si O O O Si O Si O O O Si O O O Si O O O Hf O Hf O O Hf O O O O O Hf Hf O O O O O O Hf O Hf O O O O Hf O O O O O O Hf Hf Hf Hf O O Hf O O O Hf Hf O O O Hf O O O Hf Hf Hf O Hf O O O Hf Hf O O Hf O O O O O Hf O O V V V O V O O O O O O O", "tags": "01001011010111000000111110000110010111011001010100001110001000111111111121122112221212221211211211112221111212112222212221212222212112111211211111111111111111", "positions_angstrom": [[6.141, 8.973, 7.697], [2.913, 4.556, 11.085], [9.391, 1.949, 9.456], [10.166, 5.298, 6.65], [0.921, 7.701, 10.184], [6.963, 2.756, 8.809], [8.387, 3.215, 9.574], [2.34, 8.957, 12.924], [1.742, 6.793, 5.878], [4.637, 8.518, 10.726], [8.683, 5.002, 7.257], [8.916, 0.338, 11.51], [10.288, 4.305, 11.328], [0.74, 2.991, 17.311], [5.403, 3.307, 6.851], [3.148, 7.397, 8.055], [1.824, 9.548, 8.38], [3.17, 6.574, 6.651], [3.683, 3.306, 8.829], [4.172, 9.455, 9.446], [6.213, 8.785, 11.169], [0.471, 1.623, 12.45], [8.951, 8.075, 11.37], [2.489, 3.361, 10.075], [4.543, 6.929, 10.489], [0.199, 6.823, 6.401], [8.494, 9.266, 6.973], [4.538, 7.1, 5.922], [6.724, 8.22, 5.401], [2.485, 1.858, 10.74], [3.093, 2.562, 13.109], [7.877, 6.436, 7.035], [0.592, 8.653, 8.967], [0.834, 3.76, 10.172], [10.077, 9.801, 9.45], [9.039, 0.414, 9.907], [10.48, 7.487, 11.474], [7.378, 1.445, 14.835], [7.638, 0.006, 9.211], [7.381, 7.662, 11.476], [5.973, 0.701, 14.664], [3.407, 5.007, 6.902], [8.854, 4.558, 8.83], [2.334, 5.021, 14.022], [5.357, 8.448, 6.34], [7.204, 7.254, 13.069], [4.016, 9.436, 6.682], [8.334, 0.483, 15.823], [8.147, 7.855, 6.191], [7.968, 3.675, 6.571], [6.979, 1.038, 6.863], [7.304, 10.127, 7.684], [2.115, 1.537, 12.321], [5.598, 5.713, 10.308], [8.397, 1.704, 13.582], [4.506, 4.257, 7.818], [0.11, 7.644, 7.803], [5.345, 5.358, 8.731], [5.275, 6.632, 18.304], [3.329, 9.028, 8.13], [9.567, 7.525, 5.423], [6.842, 2.643, 7.199], [8.775, 3.695, 11.102], [10.011, 10.209, 13.963], [3.579, 8.687, 11.927], [9.594, 0.874, 12.865], [5.448, 4.572, 11.441], [4.034, 3.11, 19.512], [7.084, 6.4, 10.503], [5.402, 5.882, 16.893], [0.885, 8.28, 12.559], [2.349, 0.069, 12.927], [10.42, 3.711, 23.597], [9.748, 6.519, 16.469], [0.031, 2.752, 20.099], [10.418, 10.402, 22.071], [5.169, 9.284, 21.784], [3.231, 0.542, 19.662], [1.508, 6.284, 19.052], [5.168, 6.562, 21.585], [5.169, 4.032, 21.775], [6.916, 3.712, 23.594], [5.744, 4.367, 17.507], [8.668, 9.287, 21.779], [5.165, 1.464, 19.299], [6.918, 5.15, 22.065], [10.421, 6.518, 23.537], [10.416, 1.268, 23.548], [5.176, 1.152, 17.416], [1.667, 9.282, 21.78], [10.409, 5.493, 20.011], [7.0, 5.127, 19.99], [1.668, 7.81, 23.168], [9.936, 7.315, 18.283], [4.967, 10.16, 16.133], [8.669, 4.037, 21.783], [8.43, 5.362, 17.642], [2.627, 8.358, 14.387], [8.591, 10.267, 18.283], [2.421, 6.598, 15.227], [5.176, 1.311, 21.587], [8.668, 6.564, 21.582], [3.415, 8.958, 23.599], [7.24, 2.374, 18.938], [8.975, 8.209, 15.674], [0.132, 0.089, 19.86], [8.651, 6.329, 19.476], [1.668, 2.563, 23.173], [7.678, 3.508, 17.329], [5.168, 7.811, 23.171], [3.212, 5.503, 19.925], [3.183, 9.803, 16.884], [10.42, 5.148, 22.065], [3.419, 6.515, 23.541], [1.673, 6.559, 21.583], [10.417, 8.959, 23.596], [3.418, 10.396, 22.07], [3.849, 4.368, 12.737], [6.918, 6.518, 23.54], [6.919, 8.96, 23.597], [8.669, 1.316, 21.588], [1.826, 9.97, 18.309], [1.67, 4.03, 21.779], [1.498, 1.647, 17.914], [3.42, 3.709, 23.596], [3.419, 5.148, 22.066], [8.668, 7.814, 23.167], [5.17, 2.564, 23.17], [3.421, 1.267, 23.54], [9.217, 1.494, 19.482], [1.664, 1.31, 21.59], [6.534, 10.464, 19.905], [1.986, 8.184, 19.02], [6.919, 10.402, 22.072], [1.971, 2.443, 19.771], [7.178, 2.855, 15.578], [6.245, 9.139, 17.273], [8.669, 2.564, 23.174], [0.375, 9.899, 16.676], [1.289, 6.344, 16.932], [6.923, 1.269, 23.548], [1.025, 3.305, 15.733], [0.378, 6.316, 14.648], [5.081, 5.002, 19.438], [7.524, 7.987, 19.456], [6.544, 6.265, 15.772], [7.214, 9.424, 18.659], [0.351, 4.506, 14.528], [5.964, 7.053, 14.274], [5.338, 8.493, 14.751], [9.588, 9.808, 15.621], [0.072, 3.947, 12.943], [10.29, 5.9, 11.53], [4.717, 6.123, 13.628], [9.62, 2.677, 17.591], [9.399, 4.618, 15.392], [1.468, 4.054, 18.316], [3.976, 5.926, 16.2]]}, "structure_after_r2SCAN": {"cell_angstrom": [10.5, 10.5, 29.0], "elements": "O O O O O O Si Si O Si Si O Si Si O O O Si O O O O O Si O Si O O O O O O Si O O Si Si Si O Si O O O O Si O O O Si O O Si Si Si O Si O O O Si O Si O O O Si O O O Si O O O Hf O Hf O O Hf O O O O O Hf Hf O O O O O O Hf O Hf O O O O Hf O O O O O O Hf Hf Hf Hf O O Hf O O O Hf Hf O O O Hf O O O Hf Hf Hf O Hf O O O Hf Hf O O Hf O O O O O Hf O O V V V O V O O O O O O O", "tags": "01001011010111000000111110000110010111011001010100001110001000111111111121122112221212221211211211112221111212112222212221212222212112111211211111111111111111", "positions_angstrom": [[6.141, 8.973, 7.697], [3.0, 4.588, 11.075], [9.391, 1.949, 9.456], [10.166, 5.298, 6.65], [0.954, 7.715, 10.182], [6.963, 2.756, 8.809], [8.4, 3.221, 9.588], [2.392, 9.012, 12.92], [1.742, 6.793, 5.878], [4.671, 8.545, 10.724], [8.683, 5.002, 7.257], [8.999, 0.379, 11.537], [10.328, 4.341, 11.37], [1.15, 3.294, 17.375], [5.403, 3.307, 6.851], [3.148, 7.397, 8.055], [1.824, 9.548, 8.38], [3.17, 6.574, 6.651], [3.683, 3.306, 8.829], [4.172, 9.455, 9.446], [6.247, 8.839, 11.139], [0.579, 1.752, 12.356], [9.0, 8.134, 11.34], [2.527, 3.4, 10.079], [4.592, 6.958, 10.484], [0.199, 6.823, 6.401], [8.494, 9.266, 6.973], [4.538, 7.1, 5.922], [6.724, 8.22, 5.401], [2.568, 1.892, 10.704], [3.218, 2.607, 13.062], [7.877, 6.436, 7.035], [0.592, 8.653, 8.967], [0.882, 3.812, 10.206], [10.077, 9.801, 9.45], [9.046, 0.416, 9.92], [10.521, 7.527, 11.483], [7.677, 1.671, 14.892], [7.638, 0.006, 9.211], [7.429, 7.726, 11.42], [6.274, 0.92, 14.73], [3.407, 5.007, 6.902], [8.854, 4.558, 8.83], [2.506, 5.089, 13.98], [5.357, 8.448, 6.34], [7.255, 7.321, 13.01], [4.016, 9.436, 6.682], [8.659, 0.727, 15.86], [8.147, 7.855, 6.191], [7.968, 3.675, 6.571], [6.979, 1.038, 6.863], [7.304, 10.127, 7.684], [2.22, 1.592, 12.282], [5.661, 5.761, 10.282], [8.591, 1.879, 13.559], [4.506, 4.257, 7.818], [0.11, 7.644, 7.803], [5.345, 5.358, 8.731], [5.661, 6.935, 18.262], [3.329, 9.028, 8.13], [9.567, 7.525, 5.423], [6.842, 2.643, 7.199], [8.822, 3.712, 11.112], [10.252, 10.409, 13.978], [3.62, 8.706, 11.923], [9.736, 0.993, 12.84], [5.564, 4.642, 11.44], [4.49, 3.463, 19.557], [7.139, 6.478, 10.428], [5.734, 6.091, 16.899], [0.936, 8.323, 12.559], [2.397, 0.119, 12.877], [10.872, 4.112, 23.658], [10.118, 6.778, 16.522], [0.486, 3.101, 20.139], [10.87, 10.803, 22.133], [5.621, 9.684, 21.846], [3.66, 0.901, 19.718], [1.943, 6.593, 19.051], [5.62, 6.962, 21.646], [5.621, 4.433, 21.836], [7.369, 4.113, 23.656], [6.164, 4.636, 17.571], [9.12, 9.688, 21.84], [5.616, 1.812, 19.352], [7.371, 5.551, 22.126], [10.873, 6.919, 23.598], [10.868, 1.669, 23.61], [5.63, 1.365, 17.498], [2.12, 9.683, 21.841], [10.858, 5.87, 20.061], [7.43, 5.532, 20.059], [2.12, 8.21, 23.23], [10.35, 7.645, 18.286], [5.356, 10.38, 16.22], [9.122, 4.438, 21.844], [8.813, 5.696, 17.724], [2.726, 8.447, 14.385], [8.991, 10.633, 18.325], [2.745, 6.659, 15.183], [5.628, 1.712, 21.649], [9.121, 6.965, 21.644], [3.868, 9.359, 23.66], [7.665, 2.739, 18.979], [9.342, 8.467, 15.735], [0.563, 0.452, 19.905], [9.092, 6.695, 19.534], [2.121, 2.964, 23.235], [8.113, 3.826, 17.338], [5.62, 8.212, 23.233], [3.644, 5.868, 19.969], [3.547, 10.129, 16.922], [10.873, 5.549, 22.127], [3.871, 6.916, 23.602], [2.125, 6.96, 21.644], [10.869, 9.36, 23.657], [3.871, 10.797, 22.132], [3.962, 4.424, 12.71], [7.37, 6.919, 23.601], [7.371, 9.361, 23.659], [9.122, 1.717, 21.649], [2.218, 10.296, 18.359], [2.123, 4.43, 21.84], [1.931, 1.973, 17.966], [3.872, 4.11, 23.657], [3.872, 5.549, 22.127], [9.12, 8.215, 23.228], [5.622, 2.965, 23.231], [3.873, 1.668, 23.601], [9.653, 1.856, 19.55], [2.117, 1.71, 21.652], [6.963, 10.816, 19.96], [2.41, 8.496, 19.017], [7.371, 10.803, 22.134], [2.434, 2.786, 19.825], [7.526, 3.074, 15.643], [6.712, 9.374, 17.278], [9.121, 2.965, 23.235], [0.721, 10.234, 16.719], [1.662, 6.616, 16.922], [7.375, 1.67, 23.609], [1.342, 3.558, 15.774], [0.648, 6.438, 14.671], [5.516, 5.367, 19.495], [7.978, 8.369, 19.516], [6.8, 6.442, 15.698], [7.62, 9.775, 18.692], [0.541, 4.657, 14.559], [6.064, 7.201, 14.263], [5.507, 8.662, 14.788], [9.932, 10.07, 15.672], [0.165, 4.043, 12.99], [10.292, 5.944, 11.542], [4.765, 6.277, 13.663], [10.035, 2.991, 17.664], [9.634, 4.8, 15.501], [1.893, 4.385, 18.334], [4.279, 6.059, 16.262]]}, "run_times": ["melt and quench of 2 cells with the learned potential PET-MAD, 64 runs (158 atoms): 4,164 to 5,514 s each on 4 vCPUs (AMD EPYC).", "r²SCAN relaxation, 128 runs (158 atoms): 107 to 878 s each on 16 vCPUs (AMD EPYC, Intel Xeon).", "HSE06 single point, 4 runs (158 atoms): 490 to 1,251 s each on 16 vCPUs (AMD EPYC, Intel Xeon)."]}